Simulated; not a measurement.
{"formula": "Ta3Ru", "space_group": "Pm-3n", "property": "optical response and colour of a metal", "method": {"name": "r²SCAN", "program": "dft", "known_error": "In our tests on 21 metals, its reflectance near 633 nm missed the measured one by 4 percentage points in the median, but by 19 to 28 in copper, TiN and AuAl₂, and in an earlier test by 38 in VN."}, "notes": ["The spectrum is that of independent particles, without local fields or spin–orbit coupling. The free electrons' damping isn't calculated, but taken as 0.1 eV. The transitions between bands are smeared by 0.1 eV, and their lifetimes, which would smooth peaks and dips, are left out.", "A reflectance is a flat surface's at normal incidence, and the colour is that of its mirror reflection in daylight. They and ε are means over polarisations. The film is free-standing and has that mean ε, and the sunlight is AM1.5G. The sphere is far smaller than the wavelength, and a value for a range is a mean over photon energy.", "The lowest plasmon is taken as the first energy at which ε₁ rises through zero with an ε₂ under 2, or under 5 if that zero is sharp. The strongest peak of energy loss can lie far higher. Over 8 eV ε₁ often grazes zero, so the plasmon can be many eV wide, and another zero could have counted. Its energy hasn't been tested against measurement."], "values": {"unscreened_plasma_energy_of_free_electrons_eV": 4.51, "lowest_plasmon_eV": 23.66, "interband_onset_eV": null, "reflectance_percent": {"450 nm": 67, "550 nm": 64, "633 nm": 61, "650 nm": 61}, "permittivity_at_633_nm": {"ε1": 8.2, "ε2": 39}, "interband_ε2": {"0.5 eV": 65, "0.75 eV": 63, "1 eV": 49, "1.25 eV": 34, "1.5 eV": 38, "2 eV": 40, "3 eV": 22, "5 eV": 8.8}, "colour_CIELAB": {"L*": 84, "a*": 0, "b*": -2, "C*": 2}, "sunlight_absorbed_by_an_opaque_piece_percent": 36, "daylight_through_a_10_nm_film_percent": 10, "absorption_of_a_small_sphere_in_water_um2_per_um3": {"400 to 700 nm": 8.1, "700 to 1350 nm": 3.4}, "mean_interband_ε2_from_800_to_2500_nm": 48}, "structure": {"cell": {"a": 5.134}, "sites": [["Ta", "6c", 0.25, 0, 0.5], ["Ru", "2a", 0, 0, 0]], "relaxed_in": "r²SCAN", "starting_structure": "a calculated one from the Alexandria database"}, "ground_state": {"method": "r²SCAN", "program": "dft", "energy_above_hull_meV_per_atom": 15, "magnetic_order": "none"}, "notes_on_the_results": {"notes": ["The mean ε₁ first rises through zero at 1.18 eV, but with an ε₂ of 38 that is too damped to count as a plasmon. The lowest zero that is sharp, or has little loss, is the plasmon at 23.66 eV.", "Up to 8 eV, the mean ε₂ of the transitions between bands has a local peak of 12 at 5.5 eV. It is already over 1 at 0.3 eV, the lowest energy that is looked at, so no onset is given. A clear window, in which it stays under 1 just above the plasmon, is looked for only where the plasmon lies under 5 eV.", "Between 0.5 and 5 eV, a small sphere of it in water absorbs with its most prominent peak at 4.40 eV, where its cross-section for each volume is 56 μm² per μm³ and ε is −2.4 + 8.2i. The sphere's plasmon needs ε₁ near −3.5 and a small ε₂.", "The remaining notes are on the crystal's structure and ground state.", "The crystal lies 15 meV per atom above another structure of this formula, one from Alexandria in space group P4/mmm."]}, "run_times": {"this_property": ["r²SCAN single point with independent-particle optics (8 atoms, 500 k-points, 138 bands, k·p interpolation between the k-points): 47 s on 4 vCPUs (AMD EPYC)."]}}